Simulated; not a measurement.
{"formula": "Ag3FeF8", "space_group": "P1", "property": "relaxed structure and formation energy", "method": {"name": "r²SCAN+U (U = 2.5 eV on Fe)", "program": "dft", "known_error": "On oxides and halides with a U in our tests, it missed measured formation enthalpies by 0.03 eV per atom and volumes by 1% on average. Its competing phases and elements may have used any of our builds. Put on one zero, their energies agreed within 0.13 meV per atom in nine of ten, but about one magnetic run in fifty ended in another state."}, "notes": ["A learned potential took the relaxation's first steps, and DFT finished it. No distortion of lower symmetry was looked for, except any that an order of spins or orbitals brings, so the crystal may be unstable against one.", "The hull is built from a list of measured and predicted phases of these elements, in the same method. Most of those were relaxed by a learned potential and then loosely by DFT, which in a few left the potential's cell as it was.", "The energies of the metals with a U, and of O₂, F₂ and Cl₂, each have a shift that is fitted to measured formation enthalpies.", "In our tests on fluorides of Cr and Co, the method favoured the metal's higher valence by about 0.2 eV per metal atom, which bears on the energy above the hull.", "A label such as Ag1 counts that element's sites, in the structure's order.", "The formation energy is relative to fcc Ag, Fe's fitted energy and F₂'s fitted energy.", "Its gap is called direct or indirect in the zone of the magnetic cell, which is twice as large as the crystal's primitive cell and folds its bands.", "r²SCAN+U can choose the wrong magnetic order, or give one to a crystal that really has none."], "caution": "Some of these results are doubtful; see the notes after them.", "values": {"formation_energy_eV_per_atom": -1.683, "energy_above_hull_meV_per_atom": 71, "band_gap_eV": 0.12, "gap_is_direct": false, "least_direct_gap_eV": 0.41, "density_g_per_cm3": 4.47, "volume_Å3_per_atom": 16.45, "magnetic_order": "antiferromagnetic", "kind_of_order_is_decided_in_this_method": false, "net_moment_μB_per_formula_unit": 0.0, "dimensions_of_bonding": 3, "is_polar": true, "nearest_neighbours_Å": {"Fe–F": 1.89, "Ag–F": 2.11}, "neighbours": {"Ag1": "6 F (4 at 2.11 to 2.13 and 2 at 2.49 to 2.52 Å)", "Ag2": "6 F at 2.30 to 2.51 Å", "Ag3": "6 F (4 at 2.17 to 2.18 and 2 at 2.54 to 2.72 Å)", "Fe": "6 F at 1.89 to 2.00 Å [FeF₆ octahedron, angles 84 to 98°]", "F1, F4 and F7": "1 Fe at 1.90 to 2.00 Å and 2 Ag at 2.18 to 2.52 Å", "F2 and F6": "3 Ag at 2.11 to 2.34 Å", "F3 and F8": "1 Fe at 1.95 to 1.97 Å and 2 Ag (1 at 2.12 to 2.13 and 1 at 2.51 to 2.72 Å)", "F5": "1 Fe at 1.89 Å and 2 Ag at 2.49 and 2.54 Å"}, "shortest_distances_of_other_pairs_Å": {"Ag–Fe": 3.27, "Ag–Ag": 3.45}, "lowest_mixture_of_other_formulas": [{"formula": "AgF2", "space_group": "Pbca", "share_of_atoms": 0.5, "formation_energy_eV_per_atom": -1.342, "structure_is_from": "the Materials Project"}, {"formula": "Ag2FeF5", "space_group": "Immm", "share_of_atoms": 0.333, "formation_energy_eV_per_atom": -1.932, "structure_is_by_analogy": true}, {"formula": "FeF3", "space_group": "R-3c", "share_of_atoms": 0.167, "formation_energy_eV_per_atom": -2.638, "structure_is_from": "the Materials Project"}], "energy_above_that_mixture_meV_per_atom": 71}, "structure": {"cell": {"a": 5.53, "b": 6.031, "c": 6.608, "alpha": 88.99, "beta": 88.49, "gamma": 63.61}, "sites": [["Ag", "1a", 0, 0, 0], ["Ag", "1a", 0.003, 0.5035, 0.7451], ["Ag", "1a", 0.4952, 0.5017, 0.249], ["Fe", "1a", 0.9907, 0.0208, 0.4945], ["F", "1a", 0.1893, 0.6534, 0.4885], ["F", "1a", 0.2036, 0.6107, 0.0086], ["F", "1a", 0.2179, 0.0035, 0.2579], ["F", "1a", 0.2178, 0.0691, 0.6812], ["F", "1a", 0.7247, 0.0382, 0.3136], ["F", "1a", 0.7915, 0.3921, 0.0033], ["F", "1a", 0.7941, 0.3898, 0.4868], ["F", "1a", 0.8051, 0.9677, 0.7354]], "relaxed_in": "r²SCAN+U (U = 2.5 eV on Fe)", "before_relaxation": {"source": "a calculated one from the Alexandria database", "space_group": "C222", "cell": {"a": 5.65, "b": 10.956, "c": 6.654}, "sites": [["Ag", "2a", 0, 0, 0], ["Ag", "4k", 0.25, 0.25, 0.7475], ["Fe", "2d", 0, 0, 0.5], ["F", "4g", 0, 0.1948, 0], ["F", "4h", 0, 0.1864, 0.5], ["F", "8l", 0.2344, 0.0184, 0.7109]]}}, "notes_on_the_results": {"notes": ["The crystal's relaxation began in space group C222 with 12 atoms in the primitive cell, and didn't keep that symmetry.", "Through its 6 F, Ag1 shares edges with 4 Ag and 2 Fe. Through their 6 F, Ag2 and Ag3 each share edges with 2 Ag and 2 Fe, and corners with 4 Ag (Ag–F–Ag 138 to 150°). Through its 6 F, Fe shares edges with 6 Ag.", "Another structure of this formula, one from Alexandria in space group C222, lies 6 meV per atom above the crystal.", "The magnetic order is undecided, since the lowest states are too close to rank with confidence.", "Occupations of the d shells' natural orbitals, out of 1 for each spin, with U = 2.5 eV on Fe: Fe, majority 0.99 × 5 and minority 0.23, 0.19, 0.09 × 2, 0.07.", "The electrons with a U may settle in several states, and this is the lowest that a search found in this cell.", "The crystal has moments on Ag, which has no U, and in our tests on such compounds so narrow a gap in r²SCAN+U was typically a seventh of HSE06's."]}, "run_times": {"relaxation_and_ground_state": ["The learned potential PET-OMat, first guess at the structure, which DFT may not use (12 atoms): 10 s on 4 vCPUs (AMD EPYC).", "r²SCAN+U single point, 12 runs (12 atoms): from 17 s (144 k-points, light settings) to 45 s (48 k-points, spin-polarised) on 4 vCPUs (AMD EPYC), summing to 5.5 min.", "r²SCAN+U single point, 66 runs: from 11 s (24 atoms, 18 k-points, spin-polarised, light settings) to 2.9 min (24 atoms, 240 k-points, spin-polarised) on 16 vCPUs, summing to 38 min.", "r²SCAN+U search for the lowest filling of the orbitals, 3 runs (spin-polarised, light settings): from 37 s (24 atoms, 8 k-points) to 40 s (12 atoms, 18 k-points) on 4 vCPUs (AMD EPYC), summing to 1.9 min.", "r²SCAN+U relaxation, 7 runs (spin-polarised): from 28 s (12 atoms, 240 k-points, 5 steps) to 5.0 min (24 atoms, 240 k-points, 6 steps) on 16 vCPUs (AMD EPYC), summing to 13 min.", "r²SCAN+U single point, 2 runs (12 atoms, 144 k-points, spin-polarised, light settings): 25 s to 1.7 min each on 16 vCPUs (AMD EPYC).", "r²SCAN+U single point with band energies, 2 runs (24 atoms, 240 k-points, spin-polarised): 2.1 min (bands at 74 k-points) and 2.6 min (bands at 177 k-points) on 16 vCPUs (AMD EPYC).", "Together these used 16 vCPU-hours."]}}